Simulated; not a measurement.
{"formula": "TaPtGa", "space_group": "F-43m", "property": "Seebeck coefficient against doping and temperature", "of": {"carriers": "electrons"}, "method": {"name": "Boltzmann equation at a constant relaxation time, on r²SCAN's bands with spin–orbit coupling", "program": "The DFT code and BoltzTraP2 26.3.1", "known_error": "In our only tests with gaps over 1 eV in r²SCAN, on three oxides and TiCoSb, whose gaps reach 2.2 eV, it fell short of all 14 measured coefficients, typically by a third."}, "notes": ["BoltzTraP2 interpolated the bands from 215 k-points that symmetry leaves distinct, and misses further points near the edges by about 3 meV.", "In an intermetallic compound of a transition metal, HSE06 can make the gap far too wide.", "Each mass is that of one parabolic band with as many electrons and the same conductivity or Seebeck coefficient. Those are of the electrons alone, and count the undoped crystal's own among them.", "While one sign of carrier conducts, the coefficient depends on how the relaxation time changes with energy, and not on its length. The second set of values has scattering in proportion to the density of states, which in doped crystals missed measurements by more, nearly always falling short, and sometimes had the wrong sign.", "Doping only moves the Fermi level in the static crystal's bands, which is crude at 10²¹ per cm³. Phonon drag and polarons are left out, and whether the crystal can be so doped or so heated isn't calculated.", "The remaining notes are on the crystal's structure and ground state.", "In an intermetallic compound, boride, carbide or silicide of a transition metal, the gap in r²SCAN can be too wide as well as too narrow.", "With spin–orbit coupling a gap in r²SCAN is usually too narrow, so it needn't be nearer the real one than the gap without."], "caution": "Some of these results are doubtful; see the notes after them.", "values": {"net_doping_per_cm3": [1e+18, 1e+19, 1e+20, 1e+21], "seebeck_coefficient_microvolt_per_K": {"300 K": [-440, -247, -90, -28], "600 K": [-536, -340, -160, -65], "900 K": [-571, -406, -221, -105]}, "seebeck_coefficient_with_scattering_by_density_of_states_microvolt_per_K": {"300 K": [-384, -193, -47, 19], "600 K": [-471, -275, -97, 19], "900 K": [-517, -329, -141, 3]}, "conductivity_over_relaxation_time_1e18_per_ohm_m_s": {"300 K": [0.095, 0.94, 8.1, 41], "600 K": [0.08, 0.79, 7.1, 39], "900 K": [0.068, 0.64, 5.9, 36]}, "undoped_seebeck_coefficient_microvolt_per_K": {"600 K": -163, "900 K": -123}, "undoped_seebeck_coefficient_with_scattering_by_density_of_states_microvolt_per_K": {"600 K": -683, "900 K": -485}, "undoped_conductivity_over_relaxation_time_1e18_per_ohm_m_s": {"600 K": 0.0003, "900 K": 0.019}, "undoped_carriers_of_each_sign_per_cm3": {"600 K": 2300000000000000.0, "900 K": 1.8e+17}, "fermi_level_above_the_conduction_band_bottom_eV": {"300 K": [-0.07, 0.0, 0.1, 0.35], "600 K": [-0.2, -0.08, 0.07, 0.33], "900 K": [-0.35, -0.18, 0.02, 0.3]}, "conductivity_mass_in_electron_masses": {"300 K": [0.3, 0.3, 0.35, 0.69], "600 K": [0.35, 0.36, 0.4, 0.72], "900 K": [0.44, 0.44, 0.48, 0.78]}, "seebeck_mass_in_electron_masses": {"300 K": [0.66, 0.66, 0.69, 0.92], "600 K": [0.7, 0.7, 0.72, 1.1], "900 K": [0.78, 0.79, 0.83, 1.3]}, "highest_power_factor_over_relaxation_time_1e10_W_per_m_K2_s": {"300 K": 7.3, "600 K": 18, "900 K": 40}, "doping_at_that_power_factor_per_cm3": {"300 K": 4e+19, "600 K": 1e+20, "900 K": 1e+21}, "seebeck_coefficient_at_that_power_factor_microvolt_per_K": {"300 K": -141, "600 K": -148, "900 K": -105}, "gap_of_these_bands_eV": 1.09}, "structure": {"cell": {"a": 6.018}, "sites": [["Ta", "4a", 0, 0, 0], ["Pt", "4c", 0.25, 0.25, 0.25], ["Ga", "4b", 0.5, 0.5, 0.5]], "relaxed_in": "r²SCAN", "starting_structure": "a calculated one from the Open Quantum Materials Database"}, "ground_state": {"method": "r²SCAN", "program": "dft", "energy_above_hull_meV_per_atom": 0, "magnetic_order": "none"}, "notes_on_the_results": {"notes": ["The undoped crystal's own electrons and holes change the coefficient by 10 μV/K or more up to 10¹⁸ per cm³ at 900 K, and the second set's often at heavier doping and lower temperature too. Those values hang on the gap, and on giving electrons and holes the same relaxation time. HSE06 gives these bands a gap of 1.49 eV.", "The bands have a gap of 1.09 eV, against a gap of 1.26 eV without spin–orbit coupling.", "Within 0.3 eV of their bottom, the conduction bands have minima at X (3 valleys). Valleys with a barrier of under 15 meV between them count as one.", "The undoped values hang on the gap, and the coefficient above all on the assumption that electrons and holes have the same relaxation time. At 600 K they hold only for a perfect crystal, since a real one's defects can outnumber so few carriers. At 600 K the coefficient can be tens of μV/K off, since the sums count no state over 18 kT from the Fermi level. At 300 K the gap is too wide for the sums to give them.", "The highest power factor is sought among the dopings of 10¹⁷ to 10²¹ per cm³ that give the coefficient the carriers' own sign, and leave the Fermi level within 0.5 eV of the gap. At 900 K it is still rising at one of those limits."]}, "run_times": {"this_property": ["r²SCAN+SOC single point with band energies, 4 runs (3 atoms, 6×6×6 k-mesh): from 8 s (bands at 7 k-points) to 15 s (bands at 113 k-points) on 4 vCPUs (AMD EPYC), summing to 46 s.", "BoltzTraP2, band interpolation and Boltzmann transport (3 atoms, 10 bands, 215 irreducible k-points): 31 s on 4 vCPUs (AMD EPYC).", "BoltzTraP2, band interpolation and search for valleys (3 atoms, 10 bands, 215 irreducible k-points): 29 s on 4 vCPUs (AMD EPYC).", "Together these used 7.1 vCPU-minutes."]}}